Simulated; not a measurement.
{"formula": "CsNbSBr4", "space_group": "C2", "property": "band gap under pressure", "method": {"name": "r²SCAN+rVV10, from cells of slightly less and more volume with the shape and atoms relaxed, at 0 K", "program": "dft", "known_error": "In our tests of r²SCAN on nine mostly stiff crystals without moments, the gap's dE/d ln V was on average 1.0 eV from the measured one and its dE/dP 7 meV per GPa, though a soft crystal's error per GPa can be many times that."}, "notes": ["The remaining notes are on the crystal's structure and ground state.", "The gap of a halide in r²SCAN+rVV10 is typically 25 to 35% too narrow, by our tests."], "caution": "Some of these results are doubtful; see the notes after them.", "values": {"gap_slope_with_pressure_meV_per_GPa": -133, "gap_slope_with_log_volume_eV": 1.77, "least_direct_gap_slope_with_log_volume_eV": 0.77, "hydrostatic_bulk_modulus_GPa": 13.3}, "structure": {"cell": {"a": 11.919, "b": 5.409, "c": 7.453, "beta": 110.03}, "sites": [["Cs", "2a", 0, 0, 0], ["Nb", "2b", 0, 0.4113, 0.5], ["S", "2b", 0, 0.0142, 0.5], ["Br", "4c", 0.152, 0.5076, 0.3429], ["Br", "4c", 0.1605, 0.5091, 0.8207]], "relaxed_in": "r²SCAN+rVV10", "starting_structure": "a calculated one, made by putting other elements into a structure from the Materials Project or the Crystallography Open Database and relaxing it with the learned potential PET-OMat"}, "ground_state": {"method": "r²SCAN+rVV10", "program": "dft", "energy_above_hull_meV_per_atom": 27, "band_gap_eV": 1.97, "magnetic_order": "none"}, "notes_on_the_results": {"notes": ["With 2% less and more volume (steps of 0.02 in ln V), and the shape and atoms relaxed, the pressure changes by +0.28 and −0.25 GPa, which is a bulk modulus of 13.3 GPa. Each 1% of volume changes a by 0.34%, b by 0.50% and c by 0.21%, and the angles too.", "The r²SCAN+rVV10 gap changes by −36 meV when squeezed and by +34 meV when stretched, so dE/d ln V is 1.77 eV and dE/dP is −133.0 meV per GPa.", "The least direct gap changes by −16 meV when squeezed and by +15 meV when stretched, so its dE/d ln V is 0.77 eV and its dE/dP is −57.4 meV per GPa.", "A slope of under 1 eV in the volume is within the method's error, so even its sign is unsure.", "The remaining notes are on the crystal's structure and ground state.", "The crystal's strongest bonds, judged by their lengths, formed layers before its relaxation, and now form a three-dimensional network."]}, "run_times": {"this_property": ["r²SCAN+rVV10 relaxation in a fixed cell, 7 runs (7 atoms, 200 k-points): from 10 s (1 step) to 31 s (5 steps) on 16 vCPUs, summing to 2.3 min.", "r²SCAN+rVV10 single point with band energies, 3 runs (7 atoms, 36 k-points, bands at 53 k-points): 19 s each on 4 vCPUs (Intel Xeon), summing to 57 s.", "Together these used 40 vCPU-minutes."]}}